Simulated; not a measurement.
{"formula": "C4H10N3O5P", "space_group": "P-1", "property": "effective masses", "method": {"name": "r²SCAN+rVV10 without spin–orbit coupling or phonons, as the bare bands' conductivity masses, averaged over each edge's carriers at 300 K", "program": "The DFT code and BoltzTraP2 26.3.1"}, "notes": ["A carrier's mass is the harmonic mean over directions.", "The distance to the next band is the least at one k-point, among the states within 0.1 eV of the edge.", "A density-of-states mass gives the effective density of states at 300 K, and can lie under the conductivity mass where a band isn't parabolic.", "Values are capped at 50 mₑ. A heavier mass is only rough, and the interpolation's noise can make it far too light.", "Coordinates of k are in the reciprocal axes of the conventional cell.", "The remaining notes are on the crystal's structure and ground state.", "In a crystal of molecules, the gap in r²SCAN+rVV10 was typically 35 to 45% narrower than by G₀W₀ in our tests."], "values": {"electron_mass_mₑ": 4.1, "electron_masses_by_direction_mₑ": {"at 6° from b": 1.7, "along a": 6.2, "normal to the ab plane": "over 50"}, "electron_density_of_states_mass_mₑ": 5.8, "effective_density_of_conduction_states_at_300_K_per_cm3": 3.5e+20, "conduction_bottom_at": "zone-boundary point k = (0, 0.5, 0)", "distance_to_the_next_conduction_band_eV": 0.34, "hole_mass_mₑ": 31, "hole_masses_by_direction_mₑ": {"at 9° from [110]": 13, "at 23° from a": "over 50", "at 5° from the normal to the ab plane": "over 50"}, "hole_density_of_states_mass_mₑ": 20, "effective_density_of_valence_states_at_300_K_per_cm3": 2.2e+21, "valence_top_at": "zone-boundary point k = (0, 0, 0.5)", "distance_to_the_next_valence_band_eV": 0.0}, "structure": {"cell": {"a": 6.141, "b": 8.491, "c": 9, "alpha": 107.07, "beta": 106.53, "gamma": 96.52}, "sites": [["C", "2i", 0.0046, 0.3575, 0.0906], ["C", "2i", 0.0652, 0.895, 0.1138], ["C", "2i", 0.2393, 0.3944, 0.1051], ["C", "2i", 0.3137, 0.2752, 0.003], ["H", "2i", 0.063, 0.5535, 0.8298], ["H", "2i", 0.1493, 0.1271, 0.2957], ["H", "2i", 0.2172, 0.0424, 0.8162], ["H", "2i", 0.2239, 0.4906, 0.5404], ["H", "2i", 0.3221, 0.7584, 0.3731], ["H", "2i", 0.3049, 0.2402, 0.5759], ["H", "2i", 0.3567, 0.5096, 0.1931], ["H", "2i", 0.3792, 0.0559, 0.2361], ["H", "2i", 0.3821, 0.0967, 0.643], ["H", "2i", 0.4906, 0.2834, 1.0014], ["P", "2i", 0.1676, 0.7441, 0.5597], ["O", "2i", 0.0828, 0.2977, 0.4473], ["O", "2i", 0.1605, 0.7332, 0.3807], ["O", "2i", 0.3054, 0.6108, 0.6076], ["O", "2i", 0.3048, 0.9145, 0.6844], ["O", "2i", 0.4366, 0.2114, 0.6469], ["N", "2i", 0.1457, 0.7824, 0.0149], ["N", "2i", 0.1616, 0.1334, 0.8958], ["N", "2i", 0.2055, 0.0383, 0.2199]], "relaxed_in": "r²SCAN+rVV10", "starting_structure": "a measured one from the Crystallography Open Database"}, "ground_state": {"method": "r²SCAN+rVV10", "program": "dft", "energy_above_hull_meV_per_atom": 118, "magnetic_order": "none"}, "notes_on_the_results": {"notes": ["Electrons, whose edge lies at the zone-boundary point k = (0, 0.5, 0): 1.74 mₑ at 6° from b, 6.22 along a and 580 normal to the ab plane, with a harmonic mean of 4.07. Their density-of-states mass, with all bands and valleys, is 5.78 mₑ. At the edge's own wavevector, the next band lies 0.52 eV higher. Among the states within 0.1 eV of the edge, that vertical distance falls to about 0.34 eV.", "Holes, whose edge lies at the zone-boundary point k = (0, 0, 0.5): 12.7 mₑ at 9° from [110], 64 at 23° from a and 260 at 5° from the normal to the ab plane, with a harmonic mean of 30.7. Their density-of-states mass, with all bands and valleys, is 19.7 mₑ. At the edge's own wavevector, the next band lies 0.07 eV lower. Among the states within 0.1 eV of the edge, that vertical distance falls to zero.", "The remaining notes are on the crystal's structure and ground state.", "Its volume ends 6% smaller than in the measured structure from which it began. The calculation leaves out thermal and zero-point expansion."], "on_the_method": {"known_error": "We have no test on crystals of molecules or on bands as narrow as its electrons' and holes', whose masses depend strongly on the functional, and whose real carriers often hop as small polarons."}}, "run_times": {"this_property": ["r²SCAN+rVV10 single point with band energies, 4 runs (46 atoms, 36 k-points): from 17 s (bands at 71 k-points) to 33 s (bands at 320 k-points) on 16 vCPUs (AMD EPYC), summing to 1.9 min.", "BoltzTraP2, band interpolation and Boltzmann transport (46 atoms, 4 bands, 325 irreducible k-points): 3 s on 4 vCPUs (AMD EPYC).", "Together these used 30 vCPU-minutes."]}}